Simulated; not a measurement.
{"formula": "Mn4GeC2As", "space_group": "P-6m2", "property": "optical response and colour of a metal", "method": {"name": "r²SCAN", "program": "dft", "known_error": "In our tests on 21 metals, its reflectance near 633 nm missed the measured one by 4 percentage points in the median, but by 19 to 28 in copper, TiN and AuAl₂, and in an earlier test by 38 in VN."}, "notes": ["The spectrum is that of independent particles, without local fields or spin–orbit coupling. The free electrons' damping isn't calculated, but taken as 0.1 eV. The transitions between bands are smeared by 0.1 eV, and their lifetimes, which would smooth peaks and dips, are left out.", "A reflectance is a flat surface's at normal incidence, and the colour is that of its mirror reflection in daylight. They and ε are means over polarisations. The film is free-standing and has that mean ε, and the sunlight is AM1.5G. The sphere is far smaller than the wavelength, and a value for a range is a mean over photon energy.", "These are the figures of the magnetic order that is given, and can change much with that order. The plasma energy and colour can be far off if the moments are false.", "The lowest plasmon is taken as the first energy at which ε₁ rises through zero with an ε₂ under 2, or under 5 if that zero is sharp. The strongest peak of energy loss can lie far higher. Over 8 eV ε₁ often grazes zero, so the plasmon can be many eV wide, and another zero could have counted. Its energy hasn't been tested against measurement.", "The remaining notes are on the crystal's structure and ground state.", "r²SCAN can give a metal moments that are too large, or that the real one lacks, and can choose the wrong order."], "structure": {"cell": {"a": 3.029, "c": 11.51}, "sites": [["Mn", "2g", 0, 0, 0.3417], ["Mn", "2h", "1/3", "2/3", 0.1653], ["Ge", "1a", 0, 0, 0], ["C", "2i", "2/3", "1/3", 0.2523], ["As", "1d", "1/3", "2/3", 0.5]], "relaxed_in": "r²SCAN", "starting_structure": "a calculated one from the Open Quantum Materials Database"}, "values": {"unscreened_plasma_energy_of_free_electrons_eV": 3.1, "least_unscreened_plasma_energy_over_polarisations_eV": 2.55, "polarisation_of_plasmon_and_onset": "across c", "lowest_plasmon_eV": 16.37, "interband_onset_eV": null, "reflectance_percent": {"450 nm": 52, "550 nm": 51, "633 nm": 51, "650 nm": 51}, "permittivity_at_633_nm": {"ε1": 5.6, "ε2": 21}, "interband_ε2": {"0.5 eV": 41, "0.75 eV": 46, "1 eV": 37, "1.25 eV": 35, "1.5 eV": 29, "2 eV": 22, "3 eV": 19, "5 eV": 12}, "colour_CIELAB": {"L*": 77, "a*": 1, "b*": 0, "C*": 1}, "sunlight_absorbed_by_an_opaque_piece_percent": 44, "daylight_through_a_10_nm_film_percent": 22, "width_of_hyperbolic_range_eV": 0.0, "absorption_of_a_small_sphere_in_water_um2_per_um3": {"400 to 700 nm": 11, "700 to 1350 nm": 4.4}, "mean_interband_ε2_from_800_to_2500_nm": 37}, "ground_state": {"method": "r²SCAN", "program": "dft", "energy_above_hull_meV_per_atom": 173, "magnetic_order": "antiferromagnetic"}, "notes_on_the_results": {"notes": ["The free electrons' plasma energy is 3.10 eV (3.3 across c and 2.5 along c). The plasmon is given for light polarised across c, where the crystal conducts best. That polarisation's ε₁ first rises through zero at 0.49 eV, but with an ε₂ of 47 that is too damped to count as a plasmon. The lowest zero that is sharp, or has little loss, is the plasmon at 16.37 eV.", "For light polarised across c, the ε₂ of the transitions between bands is already over 1 at 0.3 eV, the lowest energy that is looked at, so no onset is given. A clear window, in which it stays under 1 just above the plasmon, is looked for only where the plasmon lies under 5 eV.", "At 633 nm, depending on the polarisation, it reflects 54% across c and 44% along c, a contrast of 10 points.", "The absorption of a small sphere of it in water has no strong, clear peak between 0.5 and 5 eV, but rises to 44 μm² per μm³ by 5 eV. The sphere's plasmon needs ε₁ near −3.5 and a small ε₂.", "From 3.64 eV to 4.60 eV, ε₁ is negative for one polarisation and positive for another, and that is the widest of several such stretches. But to count as hyperbolic it has to be larger in size than ε₂ in both, and no such range is 0.05 eV wide. Within that stretch it comes nearest at 4.08 eV, where ε is −3.5 + 14i across c and 3.8 + 14i along c."]}, "run_times": {"this_property": ["r²SCAN single point with independent-particle optics (8 atoms, 1,280 k-points, 100 bands, k·p interpolation between the k-points, spin-polarised): 63 s on 16 vCPUs (Intel Xeon)."]}}